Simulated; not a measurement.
{"formula": "KTaBr3Cl3", "space_group": "R3m", "property": "Bader charges", "method": {"name": "r²SCAN+rVV10, with Bader's analysis of the density", "program": "our DFT code", "known_error": "In our tests on over 100 crystals, our DFT code's and VASP's mean charges of an element differed by 0.01 e in the median, and by about 0.3 e at most, in perchlorates, where our DFT code's match a calculation with all the electrons."}, "notes": ["A Bader charge is not an oxidation state: in a salt it's usually smaller, and in an alloy it also counts how the atoms share the space.", "Our own script averages the atoms' charges, and gives any maximum of the density on a bond between two like atoms of a non-metal or metalloid to those atoms.", "The values leave out spin–orbit coupling.", "The remaining notes are on the crystal's structure and ground state.", "The gap of a halide in r²SCAN+rVV10 is typically 25 to 35% too narrow, by our tests.", "With spin–orbit coupling a gap in r²SCAN+rVV10 is usually too narrow, so it needn't be nearer the real one than the gap without."], "structure": {"cell": {"a": 7.167, "c": 17.391}, "sites": [["K", "3a", 0, 0, 0], ["Ta", "3a", 0, 0, 0.2524], ["Br", "9b", 0.1689, 0.8311, 0.8341], ["Cl", "9b", 0.156, 0.844, 0.329]], "relaxed_in": "r²SCAN+rVV10", "starting_structure": "a calculated one, made by putting other elements into a structure from the Materials Project or the Crystallography Open Database and relaxing it with the learned potential PET-OMat"}, "values": {"mean_charges_e": {"K": 0.89, "Ta": 2.48, "Br": -0.54, "Cl": -0.59}, "mean_basin_volumes_Å3": {"K": 22.9, "Ta": 11.3, "Br": 36.5, "Cl": 32.4}}, "ground_state": {"method": "r²SCAN+rVV10", "program": "our DFT code", "energy_above_hull_meV_per_atom": 30, "magnetic_order": "none"}, "notes_on_the_results": {"notes": ["The basins leave out 7% of the cell, where the density is under 0.001 electrons per bohr³."]}, "run_times": {"this_property": ["Our DFT code, r²SCAN+rVV10 single point with Bader charges (8 atoms, 196 k-points): 27 s on 4 vCPUs (Intel Xeon)."]}}